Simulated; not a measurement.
{"material": "amorphous Fe₆₃P₁₈Si₁₄B₅", "nominal_atomic_percent": {"B": 5.0, "Fe": 63.0, "P": 18.0, "Si": 14.0}, "how_its_cells_were_made": "The learned potential PET-OMat-S 1.0 cooled 4 melts of about 100 atoms (starting temperature 2300 to 2500 K) at 63 to 67 K/ps, with its pressure corrected to DFT's, to 45% of their starting temperature, and then to 300 K in a few ps. VASP, in r²SCAN at one k-point, with collinear spin from a ferromagnetic start, then relaxed each glass's atoms and volume at 0 K. So fast a quench leaves more disorder than a real glass has, and the composition may really crystallise or unmix.", "cell": "Number 1 of 3. One cell's values scatter about the glass's.", "atoms_in_the_cell": {"B": 5, "Fe": 62, "P": 17, "Si": 14}, "structure": {"method": "A learned potential's quench, relaxed in r²SCAN by VASP.", "cubic_cell_side_angstrom": 10.421, "positions_angstrom": {"B": [[9.31, 3.75, 2.19], [9.03, 2.18, 8.69], [9.94, 6.12, 9.29], [0.05, 3.87, 0.9], [8.38, 5.4, 2.67]], "Fe": [[3.86, 0.51, 4.18], [0.32, 1.97, 1.53], [4.24, 8.43, 3.87], [7.15, 3.72, 2.28], [8.61, 1.91, 3.0], [8.59, 8.96, 5.77], [1.16, 7.35, 8.75], [6.6, 10.31, 7.07], [3.03, 9.31, 1.57], [2.14, 7.25, 2.64], [8.92, 4.15, 4.22], [9.79, 6.73, 7.18], [1.1, 5.29, 10.35], [2.63, 3.01, 7.46], [8.62, 2.61, 0.34], [0.75, 3.24, 3.58], [6.71, 4.23, 10.33], [6.71, 5.55, 4.09], [6.54, 6.03, 1.59], [0.07, 5.47, 2.51], [1.13, 4.93, 7.86], [2.49, 9.46, 6.21], [0.15, 2.27, 7.33], [3.38, 2.95, 4.38], [8.38, 8.85, 8.48], [6.38, 9.84, 4.09], [5.44, 5.65, 6.99], [5.76, 1.95, 3.06], [4.84, 3.55, 8.71], [7.74, 6.17, 8.91], [6.21, 7.8, 5.54], [0.38, 8.35, 5.07], [3.78, 1.6, 1.6], [9.26, 4.21, 8.75], [3.08, 5.14, 5.85], [7.62, 0.76, 9.41], [0.88, 2.74, 9.61], [8.94, 6.69, 4.49], [3.9, 7.59, 6.53], [5.87, 2.0, 0.32], [0.69, 5.67, 5.09], [8.09, 2.58, 6.5], [10.39, 0.43, 3.67], [10.15, 0.62, 9.57], [3.37, 1.69, 9.56], [6.31, 8.53, 1.5], [4.04, 1.11, 6.91], [5.75, 7.9, 8.33], [1.7, 1.21, 5.52], [2.02, 9.53, 9.69], [8.85, 5.26, 0.62], [4.05, 5.34, 0.41], [3.31, 6.05, 8.45], [7.67, 5.25, 6.29], [5.84, 1.59, 5.42], [0.23, 7.36, 0.77], [4.28, 5.19, 3.06], [0.3, 9.3, 7.38], [7.19, 0.43, 1.5], [2.28, 3.63, 1.49], [4.7, 10.06, 10.14], [8.72, 9.3, 3.11]], "P": [[5.5, 5.86, 9.31], [6.78, 9.16, 9.9], [1.71, 7.08, 6.52], [4.85, 3.61, 1.56], [1.91, 0.86, 0.56], [5.5, 1.35, 8.63], [4.7, 6.33, 4.87], [3.57, 8.47, 8.58], [4.8, 9.63, 5.85], [1.43, 3.56, 5.73], [10.22, 8.87, 9.69], [10.33, 7.68, 2.96], [7.61, 7.37, 7.07], [6.87, 3.41, 4.65], [2.8, 3.99, 9.54], [2.14, 5.03, 3.49], [9.35, 0.34, 1.35]], "Si": [[8.29, 7.55, 0.38], [4.42, 7.2, 1.77], [1.98, 9.47, 3.79], [4.71, 3.47, 6.39], [6.96, 3.91, 8.03], [8.93, 0.47, 7.36], [9.89, 2.14, 5.13], [5.05, 10.27, 2.24], [2.02, 1.4, 3.0], [9.7, 4.38, 6.42], [8.07, 0.63, 4.99], [1.82, 0.75, 7.96], [7.1, 7.69, 3.4], [2.57, 7.26, 0.2]]}}, "density": {"method": "The volume that VASP's r²SCAN gave after the learned potential's quench.", "known_error": "Against 31 measured amorphous metals it was 3% high on average, and its root-mean-square error in a change was 9%.", "g_per_cm3": 6.51}}